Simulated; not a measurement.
{"formula": "LiCu2F5", "space_group": "Cmcm", "property": "relaxed structure and formation energy", "method": {"name": "r²SCAN", "program": "dft", "known_error": "On oxides and halides in our tests, it missed measured formation enthalpies by 0.07 eV per atom and volumes by 1% on average. Its competing phases and elements may have used any of our builds. Put on one zero, their energies agreed within 0.13 meV per atom in nine of ten, but about one magnetic run in fifty ended in another state."}, "notes": ["The hull is built from a list of measured and predicted phases of these elements, in the same method. Most of those were relaxed by a learned potential and then loosely by DFT, which in a few left the potential's cell as it was.", "In our tests the cohesive energies of 22 transition metals missed by 0.4 eV per atom on average, and a compound carries its elements' errors in proportion.", "A label such as F1 counts that element's sites, in the structure's order.", "The formation energy is relative to bcc Li, fcc Cu and F₂ molecules.", "The relaxed crystal is itself among the listed phases, one from the Materials Project.", "Its gap is called direct or indirect in the zone of the magnetic cell, which is twice as large as the crystal's primitive cell and folds its bands.", "r²SCAN can choose the wrong magnetic order, or give one to a crystal that really has none."], "caution": "Some of these results are doubtful; see the notes after them.", "structure": {"cell": {"a": 3.802, "b": 10.285, "c": 9.775}, "sites": [["Li", "4c", 0, 0.1968, 0.25], ["Cu", "8f", 0, 0.1342, 0.5717], ["F", "4c", 0, 0.7839, 0.25], ["F", "8f", 0, 0.0753, 0.1095], ["F", "8f", 0, 0.3385, 0.0757]], "relaxed_in": "r²SCAN", "before_relaxation": {"source": "a calculated one from the Materials Project", "space_group": "Cmcm", "cell": {"a": 3.873, "b": 10.448, "c": 9.889}, "sites": [["Li", "4c", 0, 0.195, 0.25], ["Cu", "8f", 0, 0.1339, 0.5691], ["F", "4c", 0, 0.7807, 0.25], ["F", "8f", 0, 0.0651, 0.1103], ["F", "8f", 0, 0.3252, 0.0692]]}}, "values": {"formation_energy_eV_per_atom": -2.118, "energy_above_hull_meV_per_atom": 49, "cohesive_energy_eV_per_atom": 3.84, "band_gap_eV": 1.42, "gap_is_direct": false, "least_direct_gap_eV": 1.45, "density_g_per_cm3": 3.98, "volume_Å3_per_atom": 11.94, "magnetic_order": "antiferromagnetic", "kind_of_order_is_decided_in_this_method": true, "net_moment_μB_per_formula_unit": 0.0, "dimensions_of_bonding": 3, "is_polar": false, "nearest_neighbours_Å": {"Li–F": 1.86, "Cu–F": 1.87}, "neighbours": {"Li": "6 F (2 at 1.86, 2 at 2.10 and 2 at 2.24 Å, the nearest two 95° apart)", "Cu": "6 F (4 at 1.87 to 1.94, 1 at 2.19 and 1 at 2.55 Å) [CuF₆ octahedron, uneven bonds, angles 74 to 106°]", "F1": "2 Cu at 1.94 Å and 2 Li at 2.10 Å", "F2": "1 Li at 1.86 Å and 2 Cu at 1.87 and 2.19 Å", "F3": "3 Cu (2 at 1.92 and 1 at 2.55 Å, the nearest two 163° apart) and 1 Li at 2.24 Å"}, "shortest_distances_of_other_pairs_Å": {"Cu–Cu": 3.1, "Li–Cu": 3.11, "Li–Li": 3.8}, "lowest_mixture_of_other_formulas": [{"formula": "CuF2", "space_group": "P2_1/c", "share_of_atoms": 0.75, "formation_energy_eV_per_atom": -1.833, "structure_is_from": "the Materials Project"}, {"formula": "LiF", "space_group": "Fm-3m", "share_of_atoms": 0.25, "formation_energy_eV_per_atom": -3.171, "structure_is_from": "the Materials Project"}], "energy_above_that_mixture_meV_per_atom": 49}, "notes_on_the_results": {"notes": ["DFT reaches this structure both by itself and after a learned potential has taken the relaxation's first steps. No distortion of lower symmetry was looked for, except any that an order of spins or orbitals brings, so the crystal may be unstable against one.", "Through its 6 F, Li shares edges with 6 Cu, and corners with 2 Li (Li–F–Li 130°) and 2 Cu. Through its 6 F, Cu shares edges with 3 Li and 3 Cu, and corners with 1 Li and 3 Cu (Cu–F–Cu 128 to 163°).", "Learned potentials relaxed some other structures of this formula and put them higher, and DFT didn't calculate them. The nearest are in space groups C2/c and Pnma, and are estimated to lie about 65 and 75 meV per atom higher.", "Without a U, the gap in r²SCAN of a compound with moments on an open d shell can be several times too narrow."]}, "run_times": {"relaxation_and_ground_state": ["The learned potential PET-MAD, first guess at the structure, which DFT may not use (16 atoms): 14 s on 4 vCPUs (AMD EPYC).", "r²SCAN single point, 14 runs: from 12 s (16 atoms, 80 k-points, light settings) to 46 s (16 atoms, 192 k-points, spin-polarised) on 4 vCPUs, summing to 5.9 min.", "r²SCAN single point, 5 runs (32 atoms, spin-polarised, light settings): from 8 s to 21 s (both of those: 40 k-points) on 16 vCPUs, summing to 65 s.", "r²SCAN single point (32 atoms, 108 k-points, spin-polarised): 3 s on one H100 GPU.", "r²SCAN relaxation, 3 runs (spin-polarised): from 39 s (16 atoms, 48 k-points, 6 steps) to 48 s (32 atoms, 24 k-points, 7 steps) on 4 vCPUs (Intel Xeon), summing to 2.2 min.", "r²SCAN single point with band energies (32 atoms, 108 k-points, bands at 77 k-points, spin-polarised): 4 s on one H100 GPU.", "r²SCAN single point with band energies (32 atoms, 108 k-points, bands at 21 k-points, spin-polarised): 76 s on 4 vCPUs (Intel Xeon 6975P-C).", "Together these used 56 vCPU-minutes and 7 s of an H100."]}}